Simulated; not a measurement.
{"formula": "AgSnAsSe3", "space_group": "P2_1/m", "property": "orbital make-up of the electronic states", "method": {"name": "r²SCAN+rVV10, with Löwdin's projections of the states", "program": "our DFT code", "known_error": "In our tests on 61 crystals, our DFT code and VASP agreed within 0.05 eV on a centre and 1 point on a share nine times in ten, but another choice of orbitals often changes a share by 10 to 60% of itself, and typically moves a centre by 0.1 eV, or by 0.3 for an early metal's d and 0.7 for a metal's p."}, "notes": ["Our DFT code projects the states on free atoms' orbitals, made orthogonal by Löwdin's method, and our own script averages over energy, so counts and shares are approximate.", "A shell's centre is the mean energy of the middle 80% of its filled states, over all its element's atoms, and its marks are the means around their 10% and 90% points. Its count includes its share of the bonds, so a formally empty shell has one too.", "Energies are from the valence-band top, and states are counted down to −12 eV, or −17 for Sn 5s, Sn 5p, As 4s, As 4p and Se 4p. A shell may have gaps between its marks, so its centre is a mean and needn't be a level. Weight in a distant band can pull a mark far out, and the centre too.", "The shares of the highest filled and the lowest empty state are means over any states that are degenerate with them. Those within 0.3 eV can differ, since a flatter band nearby can outweigh that state.", "The rest of the states lies in shells that aren't named, such as most elements' outer s, or in no orbital, as between the atoms. Most metals' empty p shells aren't projected on, so their neighbours' counts and shares take in part of that weight.", "These states are calculated without spin–orbit coupling, which would split Se 4p and Sn 5p.", "The remaining notes are on the crystal's structure and ground state.", "r²SCAN+rVV10 puts Cu's and Ag's filled d levels too high, so such a compound's gap is typically 0.6 to 1.1 eV too narrow, and can close."], "structure": {"cell": {"a": 8.227, "b": 3.892, "c": 9.232, "beta": 102.38}, "sites": [["Ag", "2e", 0.0818, 0.25, 0.0995], ["Sn", "2e", 0.219, 0.25, 0.7776], ["As", "2e", 0.6863, 0.25, 0.6064], ["Se", "2e", 0.1069, 0.25, 0.3872], ["Se", "2e", 0.5654, 0.25, 0.3422], ["Se", "2e", 0.7253, 0.25, -0.007]], "relaxed_in": "r²SCAN+rVV10", "starting_structure": "a calculated one from the Alexandria database"}, "values": {"filled_shells": {"Ag 4d": {"electrons_per_atom": 9.8, "centre_eV": -4.14, "lower_mark_eV": -5.1, "upper_mark_eV": -2.4}, "Sn 5s": {"electrons_per_atom": 1.9, "centre_eV": -5.86, "lower_mark_eV": -8.7, "upper_mark_eV": -0.8}, "Sn 5p": {"electrons_per_atom": 1.8, "centre_eV": null, "lower_mark_eV": null, "upper_mark_eV": -1.2}, "As 4s": {"electrons_per_atom": 1.9, "centre_eV": -10.56, "lower_mark_eV": -14.9, "upper_mark_eV": -2.5}, "As 4p": {"electrons_per_atom": 2.8, "centre_eV": null, "lower_mark_eV": null, "upper_mark_eV": -1.9}, "Se 4p": {"electrons_per_atom": 4.4, "centre_eV": -2.95, "lower_mark_eV": -6.2, "upper_mark_eV": -0.8}}, "shares_within_0.3_eV_of_the_valence_band_top_percent": {"Se 4p": 66, "Sn 5s": 15, "Sn 5p": 4, "Ag 4d": 4, "As 4p": 4, "As 4s": 3, "the rest": 3}, "shares_within_0.3_eV_of_the_conduction_band_bottom_percent": {"As 4p": 35, "Sn 5p": 28, "Se 4p": 19, "Sn 5s": 2, "Ag 4d": 1, "the rest": 15}, "shares_of_the_highest_filled_state_percent": {"Se 4p": 69, "Sn 5s": 16, "As 4s": 7, "As 4p": 3, "Ag 4d": 1, "Sn 5p": 1, "the rest": 3}, "shares_of_the_lowest_empty_state_percent": {"As 4p": 46, "Sn 5p": 19, "Se 4p": 14, "Sn 5s": 1, "Ag 4d": 1, "the rest": 18}}, "ground_state": {"method": "r²SCAN+rVV10", "program": "our DFT code", "energy_above_hull_meV_per_atom": 97, "magnetic_order": "none"}, "notes_on_the_results": {"notes": ["Part of Sn 5p lies far down, among the s bands, which pull its lower mark down to −12.3 eV, and can pull its centre too, which comes out at −4.08 eV, so neither is given as a value.", "Part of As 4p lies far down, among the s bands, which pull its lower mark down to −10.9 eV, and can pull its centre too, which comes out at −4.51 eV, so neither is given as a value."]}, "run_times": {"this_property": ["Our DFT code, r²SCAN+rVV10 single point with density of states (12 atoms, 128 k-points, 588-point k-mesh for the density of states): 42 s on 16 vCPUs (AMD EPYC)."]}}